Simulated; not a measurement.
{"formula": "La3Nb2P2N4", "space_group": "I4/mmm", "property": "electric field gradients and quadrupole couplings", "method": {"name": "r²SCAN", "program": "dft", "known_error": "In our tests on 74 crystals, 83 quadrupole couplings of various elements lay typically 10% from the measured ones, and within 25% four times in five, though small ones can be far off."}, "notes": ["The gradients are for atoms at rest. Vzz is the tensor's principal value of largest size. A coupling is the size of eQVzz/h, for the isotope's tabulated quadrupole moment Q (Stone, IAEA, INDC(NDS)-0833, 2021). A site's number counts its element's sites in the structure's order."], "caution": "Some of these results are doubtful; see the notes after them.", "structure": {"cell": {"a": 4.15, "c": 22.219}, "sites": [["La", "2a", 0, 0, 0], ["La", "4e", 0, 0, 0.1645], ["Nb", "4e", 0, 0, 0.4122], ["P", "4e", 0, 0, 0.3034], ["N", "8g", 0, 0.5, 0.0761]], "relaxed_in": "r²SCAN", "starting_structure": "a calculated one from the Alexandria database"}, "values": {"sites": {"La1": {"Vzz_1e21_V_per_m2": -1.16, "asymmetry": 0.0, "isotope": "139La", "quadrupole_coupling_size_MHz": 5.77, "highest_NQR_line_MHz": 1.24}, "La2": {"Vzz_1e21_V_per_m2": 6.72, "asymmetry": 0.0, "isotope": "139La", "quadrupole_coupling_size_MHz": 33.5, "highest_NQR_line_MHz": 7.17}, "Nb": {"Vzz_1e21_V_per_m2": 18.5, "asymmetry": 0.0, "Vzz_axis": "along c", "isotope": "93Nb", "quadrupole_coupling_size_MHz": 143, "highest_NQR_line_MHz": 23.8}, "P": {"Vzz_1e21_V_per_m2": -0.53, "asymmetry": 0.0}, "N": {"Vzz_1e21_V_per_m2": 2.95, "asymmetry": 0.33, "isotope": "14N", "quadrupole_coupling_size_MHz": 1.46, "highest_NQR_line_MHz": 1.21}}}, "ground_state": {"method": "r²SCAN", "program": "dft", "energy_above_hull_meV_per_atom": 81, "magnetic_order": "none"}, "notes_on_the_results": {"notes": ["By Löwdin's projections, Nb's d orbitals hold 3.66 electrons, and dxy + dx²−y² − (dxz + dyz)/2 − dz² is −0.16, with z along the axis of Vzz. These counts move charge from anions to cations, so they compare only between sites with like neighbours, and to about 0.03 electron. A positive imbalance makes Vzz more positive, but uneven p orbitals, which aren't counted, often outweigh it.", "At La1, La2, P and N, a coarser mesh of k-points may change the gradient by up to a quarter, or by 0.04 × 10²¹ V/m² where it is small."]}, "run_times": {"this_property": ["r²SCAN single point with electric field gradients (11 atoms, 1,125 k-points): 15 s on 16 vCPUs (Intel Xeon).", "r²SCAN single point with electric field gradients (11 atoms, 576 k-points): 8 s on 4 vCPUs (AMD EPYC).", "r²SCAN single point (11 atoms, 576 k-points): 29 s on 4 vCPUs (Intel Xeon).", "Together these used 6.5 vCPU-minutes."]}}